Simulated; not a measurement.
{"formula": "LaIn3", "space_group": "Pm-3m", "property": "plasma frequency and Fermi velocity", "method": {"name": "r²SCAN", "program": "The DFT code and BoltzTraP2 26.3.1", "known_error": "In our tests on 28 metals, its plasma frequencies missed the measured ones by 13% in the median and were mostly too high, most of all in the magnets Fe and FeSn, at 1.7 and 2.6 times the measured."}, "notes": ["BoltzTraP2 interpolated the bands from 1120 irreducible k-points. The sums over the Fermi surface are at 300 K, without spin–orbit coupling. The plasma frequency is Drude's, unscreened. All electrons are taken to have one mean free path λ, which isn't calculated. Correlations that make electrons heavier are left out.", "The remaining notes are on the crystal's structure and ground state.", "A real form can lie above another if it is made at high pressure or temperature. DFT can also misrank two forms, as r²SCAN puts rutile above anatase, and hcp Co above bcc."], "caution": "Some of these results are doubtful; see the notes after them.", "structure": {"cell": {"a": 4.767}, "sites": [["La", "1a", 0, 0, 0], ["In", "3c", 0, 0.5, 0.5]], "relaxed_in": "r²SCAN", "starting_structure": "a calculated one from the Materials Project"}, "values": {"plasma_frequency_eV": 5.81, "rms_fermi_velocity_1e5_m_per_s": 7.94, "resistivity_times_mean_free_path_1e-16_ohm_m2": 12.6}, "ground_state": {"method": "r²SCAN", "program": "dft", "energy_above_hull_meV_per_atom": 10, "magnetic_order": "none"}, "notes_on_the_results": {"notes": ["These figures aren't quite converged: between the two densest k-meshes that were used, the plasma frequency differs by 3%.", "The remaining notes are on the crystal's structure and ground state.", "The crystal lies 10 meV per atom above another structure of this formula, one built by analogy with a form of LaAl₃, in space group P6_3/mmc."]}, "run_times": {"this_property": ["r²SCAN single point with band energies, 8 runs (4 atoms, 500 k-points): from 2 s (bands at 40 k-points) to 9 s (bands at 440 k-points) on 4 vCPUs (AMD EPYC), summing to 45 s.", "r²SCAN single point with band energies (4 atoms, 500 k-points, bands at 1,120 k-points): 10 s on 16 vCPUs (AMD EPYC).", "BoltzTraP2, band interpolation and Boltzmann transport, 5 runs (4 atoms, 3 bands): from 9 s (85 irreducible k-points) to 23 s (1,120 irreducible k-points) on 4 vCPUs (Intel Xeon), summing to 71 s.", "Together these used 10 vCPU-minutes."]}}